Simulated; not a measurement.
{"formula": "Eu(NO3)(OH)2", "space_group": "P2_1", "property": "magnetic ordering temperature, exchange couplings and magnons", "method": {"name": "r²SCAN+U (U = 5.4 eV on Eu) linear response, with a classical Monte Carlo", "program": "The DFT code and UppASD 6.0.2", "known_error": "Our tests had too few crystals with such spins to give its error."}, "notes": ["These values belong to the calculated collinear order, which may well not be the real one, and another order would have others.", "The spins are turned slightly, with all the electrons free to relax, and the energy is mapped on E = −Σ J e·e over pairs of unit vectors, so a positive J favours parallel spins.", "The response is on a k-mesh of 70 points, with 372 empty bands and a smearing of 0.05 eV.", "The Curie–Weiss temperature is much rougher than an ordering temperature, and can have the wrong sign where couplings compete.", "With the same couplings, quantum spins S would have mean-field and Curie–Weiss temperatures (S + 1)/S times as large as these classical ones.", "The model leaves out the spins' dipolar energy, which matters where they order at a few kelvin.", "With a U the couplings and magnons may still be too strong. Classical spins order too low, which can hide that in the temperature.", "The remaining notes are on the crystal's structure and ground state.", "r²SCAN puts Eu's filled 4f levels too high, which narrows the gap of a compound of divalent Eu or closes it, and its volume can be 5% too small. It also binds trivalent Eu too weakly, by about 0.6 eV for each Eu atom beyond its usual error, in our test against measurement.", "Beside the open 4f shell of trivalent Ce, Eu or Yb, the gap in r²SCAN+rVV10 usually opens at the 4f levels, and was 4 to 8 times too narrow in our tests on five oxides.", "r²SCAN+rVV10 can choose the wrong magnetic order, or give one to a crystal that really has none."], "caution": "Some of these results are doubtful; see the notes after them.", "values": {"neel_temperature_K": null}, "structure": {"cell": {"a": 6.224, "b": 3.759, "c": 7.63, "beta": 97.96}, "sites": [["Eu", "2a", 0.2318, 0, 0.4044], ["N", "2a", 0.2818, 0.3843, 0.0643], ["H", "2a", 0.1048, -0.0038, 0.7684], ["H", "2a", 0.3352, 0.4786, 0.6888], ["O", "2a", 0.028, 0.0041, 0.6488], ["O", "2a", 0.1576, 0.1222, 0.0679], ["O", "2a", 0.3161, 0.5226, 0.9261], ["O", "2a", 0.3736, 0.5013, 0.213], ["O", "2a", 0.3748, 0.4939, 0.5706]], "relaxed_in": "r²SCAN+rVV10", "starting_structure": "a guess, made by putting other elements into another crystal's structure, and relaxing or resizing it with learned potentials"}, "ground_state": {"method": "r²SCAN+rVV10", "program": "dft", "energy_above_hull_meV_per_atom": 0, "magnetic_order": "antiferromagnetic", "kind_of_order_is_decided_in_this_method": false}, "notes_on_the_results": {"notes": ["None of the figures below is given as a value, since its Eu has the moment of the trivalent ion, whose real orbital moment cancels its spin, so that the real crystal may lack the model's spins on Eu.", "In this calculation it is an insulator. Its spins are Eu 6.00 μB, with what they induce around them.", "The chief couplings in meV, each with the first atom's number of such neighbours and how their spins lie: Eu–Eu +0.13 (2 at 3.76 Å, parallel), −0.04 (2 at 3.89 Å, parallel), −0.09 (2 at 3.93 Å, opposed).", "All of one atom's couplings add up to: Eu +0.35 meV. In such a sum each counts as positive where it favours this order. The model fades them out between 7 and 14 Å, and each sum is of the faded ones, though the chief couplings are given whole. In the model, parallel spins lie 0.17 meV per spin above this order, with the structure held.", "Cooled in UppASD, the model ends in another collinear order, 0.08 meV per spin below this order. That gain is 31.3% of the cooled state's energy. In that state the Eu–Eu pairs at 3.89 Å that are parallel in this order have a mean cosine of −1.00, and the Eu–Eu pairs at 6.22 Å that are opposed in this order have a mean cosine of +1.00.", "In a classical Monte Carlo (UppASD) the cooled state orders at 0.85 K, against 2.0 K in mean field. That state isn't the collinear order that was calculated. Couplings from small turns may not hold so far from the calculated order, so they suggest only that turning some spins would lower it. In one direction its order has next to no stiffness, since its layers or chains are hardly coupled or since couplings cancel, and a lone layer or chain of such spins never quite orders. So the Monte Carlo's figure is only an estimate: the temperature at which the order spreads across the finite sample that was simulated, or across one of its layers. Whether and where the real crystal orders would depend on its anisotropy and on quantum fluctuations, which are left out. The Curie–Weiss temperature is +0.07 K for these classical spins.", "In our tests this response put near neighbours' couplings up to about 4 meV too far in favour of the order that it started from. With couplings as weak as these, that can decide whether the order is stable, and raise its temperature and its magnons' energies and speeds.", "The remaining notes are on the crystal's structure and ground state.", "Its Eu has a moment of about 6 μB, which marks it as trivalent, or nearly so. The real trivalent ion has no moment in its ground state, since its orbital moment, which is left out here, cancels its spin. r²SCAN+rVV10 also puts its one empty majority-spin 4f level at or just above the Fermi level, which closes any real gap or makes it far too narrow.", "The magnetic order is undecided, since the lowest states are too close to rank with confidence.", "The gap depends on the order: in r²SCAN+rVV10 and on the same k-points, another state, with a net moment of 6.0 μB per formula unit, has a gap that is 0.11 eV narrower."]}, "run_times": {"this_property": ["r²SCAN+U single point (36 atoms, 48 k-points, spin-polarised, light settings): 51 s on 16 vCPUs (AMD EPYC).", "r²SCAN+U single point with exchange couplings (36 atoms, 70 k-points, spin-polarised): 32 min on 16 vCPUs (Intel Xeon).", "UppASD, classical Heisenberg Monte Carlo temperature scan with the model's ground state (4 spins and 264 couplings per cell, supercells of some thousands of spins): 47 s on 16 vCPUs (AMD EPYC).", "Together these used 8.9 vCPU-hours."]}}